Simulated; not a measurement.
{"formula": "Ag3In2(PO4)3", "space_group": "C2/c", "property": "vacancy", "of": {"defect": "P vacancy", "charge": 0}, "method": {"name": "r²SCAN supercell, relaxed in a fixed cell", "program": "dft", "known_error": "In 25 pure metals the vacancy's energy was 0.3 eV from the measured one on average and up to 1.1 eV off, and five vacancies other than O's in compounds with a gap were 0.2 to 1.1 eV too low; no alloy or metallic compound was checked, and of magnetic compounds only two oxides, whose O vacancies were 0.3 and 0.9 eV too high."}, "notes": ["Only the neutral defect was calculated, though in a crystal with a gap a charged one may cost less.", "An element's sites are numbered in the order in which the structure lists them.", "The remaining notes are on the crystal's structure and ground state.", "r²SCAN puts Cu's and Ag's filled d levels too high, so such a compound's gap is typically 0.8 to 1.5 eV too narrow, and can close."], "caution": "Some of these results are doubtful; see the notes after them.", "structure": {"cell": {"a": 12.635, "b": 12.875, "c": 6.621, "beta": 113.61}, "sites": [["Ag", "4a", 0, 0, 0], ["Ag", "4e", 0, 0.2188, 0.25], ["Ag", "4e", 0, 0.4976, 0.25], ["In", "8f", 0.2276, 0.3439, 0.1533], ["P", "4e", 0, 0.7695, 0.25], ["P", "8f", 0.2401, 0.3986, 0.6371], ["O", "8f", 0.0522, 0.3009, 0.9555], ["O", "8f", 0.0904, 0.1583, 0.7203], ["O", "8f", 0.1386, 0.0727, 0.3344], ["O", "8f", 0.1684, 0.4984, 0.6298], ["O", "8f", 0.1758, 0.3383, 0.4205], ["O", "8f", 0.241, 0.329, 0.8307]], "relaxed_in": "r²SCAN", "starting_structure": "a calculated one from the Materials Project"}, "values": {"formation_energy_with_its_atom_put_in_its_element_eV": null, "element_as": null, "change_of_net_moment_muB": null}, "ground_state": {"method": "r²SCAN", "program": "dft", "energy_above_hull_meV_per_atom": 0, "magnetic_order": "none"}, "notes_on_the_results": {"notes": ["Those differ slightly, which adds to the error of any difference between the runs, and can by itself fail a check.", "Its energy isn't settled. Of the 78 atoms over 5.1 Å away, it moves 1 by more than the 0.5 Å that is allowed. The largest such move is O's 0.63 Å, so the supercell may be too small for it, or the crystal unstable. In a supercell of 120 atoms that repeats every 11.7 Å, the calculation gave 11.71 eV for the vacancy on P2, against black P (space group Cmce; measured enthalpies usually start from red P or else from white P, which lies higher). Relaxed again without the vacancy, the supercell stays 0.13 eV above the undistorted crystal, so the vacancy is set against the undistorted one, with only 0.05 eV taken off for that. The cell's net moment changed by 1.00 μB. A lone vacancy's energy in this crystal may be very different, so nothing here counts as a value. A learned potential (PET-OMat) gave DFT its first guess. 18 further starting structures for DFT had a new bond or two between the vacancy's anions, or one anion moved into the empty site. Those gave no clearly lower form."]}, "run_times": {"this_property": ["The learned potential PET-OMat, relaxations of a supercell with a vacancy (119 atoms, 2 defect positions): 9.3 min on 16 vCPUs (AMD EPYC).", "r²SCAN relaxation in a fixed cell, 47 runs (6 k-points): from 55 s (119 atoms, 9 steps) to 13 min (119 atoms, 20 steps) on 16 vCPUs, summing to 3.0 h.", "r²SCAN single point, 57 runs: from 19 s (40 atoms, 48 k-points) to 3.9 min (119 atoms, 6 k-points, spin-polarised) on 16 vCPUs, summing to 1.7 h.", "r²SCAN single point (40 atoms, 18 k-points): 24 s on 4 vCPUs (Intel Xeon).", "r²SCAN single point, 7 runs (119 atoms, 6 k-points, spin-polarised): 2.7 to 7.3 min each on 16 vCPUs, summing to 33 min.", "Together these used 87 vCPU-hours.", "Its runs, timed or not, include those on the perfect crystal, but not any shared ones behind its element's energy."]}}